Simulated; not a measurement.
{"molecule": "Ir(CO)(PH3)", "what": "The cross section and rate for the ionisation of carbonyl(phosphine)iridium by electrons, with its polarisability, in the gas", "formula": "CH3IrOP", "ligands": {"CO": "carbonyl", "PH3": "phosphine"}, "about": "Each species is calculated as one molecule in vacuum, in its lowest form found. Molecules are chosen to fill series, and some have never been made.", "series": ["The ions of M(CO)(PH3), in the gas", "The ions of Ir(CO)L (L neutral), in the gas"], "method": {"structure": "The lowest form found of the neutral, a doublet, from starts that the learned potential OrbMol-v2 proposed. It was relaxed in ωB97X-D3(BJ), in PySCF.", "cross_section": "The binary-encounter-Bethe (BEB) model of Kim and Rudd (Phys. Rev. A 50, 3954), a formula with no fitted constant, on the binding and kinetic energies of Hartree–Fock orbitals from PySCF 2.15.1. Those are in def2-TZVP. The level with the largest share (100%) of the orbital that ωB97X-D3(BJ)'s ion lacks is moved to ωB97M-V's vertical ionisation energy, as is any that lies above that, and the others keep Hartree–Fock's energies, which are often too deep. The rates depend strongly on those levels, so they're rougher than the peak. It's the total over all the ions that a collision gives, but leaves out excitation followed by autoionisation. Orbitals of like energies are listed together. Atoms beyond Ne have that basis uncontracted, and SBKJC core potentials, after Huo and Kim (Chem. Phys. Lett. 319, 576). Ionisation from those cores is left out.", "on_G₀W₀'s_levels": "The same sum, on ωB97X-D3(BJ)'s orbitals in that basis, with their binding energies from PySCF's G₀W₀ (density-fitted, by analytic continuation), and with no level moved. Each estimates a band of the photoelectron spectrum, without spin–orbit coupling, though beyond about 20 eV a real band often breaks up into satellites. Levels that DFT puts deeper than 40 eV only keep DFT's energies, and are marked so. A level's make-up is Löwdin's, in the free atoms' orbitals. Each spin has levels of its own, which only roughly stand for the ion's multiplets.", "dipole_and_polarisability": "ωB97M-V without its VV10 term, in PySCF, with all electrons in x2c-TZVPPall and diffuse functions. The polarisability is the electronic part alone, from the dipole in small static fields."}, "checks_against_measurements": ["On 1 measured peak cross section of a transition metal's compound, BEB on Hartree–Fock's levels is off by 0.30 Å² (2.0%), but that is too few to judge. BEB on G₀W₀'s levels is off by 9.7%.", "The rates, and the cross sections away from the peak, aren't checked.", "On 23 measured first photoelectron bands of transition metals' compounds (mostly closed shells), G₀W₀ is off by a mean of 0.25 eV (2.6%) and at most 0.7 eV, which passes the limit of 5% that was set beforehand. Their deeper levels aren't checked.", "On 16 measured polarisabilities (of hydrides, halides, three metallocenes and OsO4), ωB97M-V is off by a mean of 0.31 Å³ (3.6%), which passes the limit of 6% that was set beforehand, as do its trends. It had no case like this one, so this counts as unchecked."], "vertical_ionisation_energy_eV": {"ωB97M-V": 7.65, "PBE0-D3(BJ)": 7.69, "r²SCAN-D4": 7.79, "B2GP-PLYP-D3(BJ)": 7.9, "CCSD(T)": 7.85}, "Hartree–Fock_orbitals_[binding_eV,kinetic_eV,electrons]": [[7.3, 31.8, 1, "moved to the ionisation energy"], [8.6, 35.2, 1], [9.4, 51.6, 2], [9.5, 56.7, 1], [10.1, 57.6, 1], [10.3, 53.8, 2], [11.0, 58.7, 1], [12.8, 24.4, 2], [15.6, 17.2, 4], [16.9, 52.1, 4], [18.1, 49.4, 2], [21.5, 66.4, 2], [24.6, 10.9, 2], [40.5, 77.6, 2], [63.2, 60.3, 2], [65.7, 59.6, 4], [112.2, 45.6, 2], [309.2, 436.2, 2], [561.5, 794.4, 2]], "BEB_cross_section_Å²": {"8 eV": 0.0422, "10 eV": 0.518, "12 eV": 1.53, "15 eV": 3.17, "20 eV": 6.04, "30 eV": 10.1, "50 eV": 13.2, "70 eV": 13.8, "100 eV": 13.4, "200 eV": 10.6, "500 eV": 6.29, "1000 eV": 3.83}, "its_peak": {"eV": 72, "Å²": 13.8}, "BEB_rate_coefficient_for_Maxwellian_electrons_m³_per_s": {"kT = 2 eV": {"value": 7.6e-16, "with_the_methods'_highest_and_lowest_ionisation_energies": [7.2e-16, 7.6e-16]}, "kT = 3 eV": {"value": 4.7e-15, "with_the_methods'_highest_and_lowest_ionisation_energies": [4.5e-15, 4.7e-15]}, "kT = 5 eV": {"value": 2.4e-14, "with_the_methods'_highest_and_lowest_ionisation_energies": [2.4e-14, 2.4e-14]}, "kT = 10 eV": {"value": 1.1e-13, "with_the_methods'_highest_and_lowest_ionisation_energies": [1.1e-13, 1.1e-13]}}, "on_G₀W₀'s_levels": {"G₀W₀_levels_[binding_eV,kinetic_eV,electrons,make-up]": [[7.4, 34.4, 1, "50% Ir 5d, 44% Ir 6s"], [7.8, 55.9, 1, "100% Ir 5d"], [8.2, 35.6, 1, "50% Ir 5d, 44% Ir 6s"], [8.2, 56.5, 1, "100% Ir 5d"], [8.6, 52.5, 2, "81% Ir 5d"], [8.9, 57.5, 1, "100% Ir 5d"], [9.0, 53.4, 2, "83% Ir 5d"], [12.0, 25.7, 2, "60% P 3p"], [14.8, 17.6, 4, "48% H 1s, 46% P 3p"], [15.4, 52.2, 4, "64% O 2p, 30% C 2p"], [15.8, 52.3, 2, "33% O 2p"], [18.6, 63.7, 2, "38% O 2p, 26% C 2s"], [22.0, 10.8, 2, "57% P 3s, 35% H 1s"], [34.3, 78.7, 2, "57% O 2s"], [58.0, 60.5, 4, "99% Ir 5p", "DFT's"], [58.7, 60.5, 2, "100% Ir 5p", "DFT's"], [101.4, 46.7, 2, "97% Ir 5s", "DFT's"], [282.6, 435.4, 2, "99% C 1s", "DFT's"], [524.8, 793.7, 2, "100% O 1s", "DFT's"]], "BEB_cross_section_Å²": {"8 eV": 0.0899, "10 eV": 1.21, "12 eV": 2.58, "15 eV": 4.59, "20 eV": 8.13, "30 eV": 12.7, "50 eV": 15.9, "70 eV": 16.4, "100 eV": 15.7, "200 eV": 12.3, "500 eV": 7.2, "1000 eV": 4.36}, "its_peak": {"eV": 68, "Å²": 16.4}, "BEB_rate_coefficient_for_Maxwellian_electrons_m³_per_s": {"kT = 2 eV": 1.3e-15, "kT = 3 eV": 7.3e-15, "kT = 5 eV": 3.4e-14, "kT = 10 eV": 1.4e-13}, "agreement": "Its first level, at 7.39 eV, is 4% below ωB97M-V's vertical ionisation energy without its spin–orbit shift. Its peak is 18% above that on Hartree–Fock's levels, and its rate at kT = 3 eV is 56% above theirs."}, "in_ωB97M-V": {"dipole_moment_D": 4.0, "mean_polarisability_Å³": 13.4}, "atoms_in_ωB97X-D3(BJ)_Å": "Ir 0.000 0.000 0.000; C 0.026 -0.774 -1.716; O 0.052 -1.251 -2.753; P 0.026 0.900 2.115; H 0.260 2.279 2.277; H 0.976 0.422 3.036; H -1.119 0.792 2.927", "run_times": ["ωB97X-D3(BJ) relaxations of a neutral species, with its vibrations, and its single points in four functionals and with spin–orbit coupling, and its ions at that structure, its Hartree–Fock orbitals and its dipole in small fields, in PySCF (7 atoms): 1,512 s on 4 vCPUs (AMD EPYC).", "ωB97X-D3(BJ) single points of a neutral and its cation, with the neutral's Hartree–Fock orbitals and G0W0 levels, in PySCF (7 atoms): 100 s on 4 vCPUs (AMD EPYC)."]}